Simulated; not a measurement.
{"formula": "Se2S", "space_group": "C2", "property": "lattice thermal conductivity", "of": {"temperature_K": 300}, "method": {"name": "the phonons' Boltzmann equation with three-phonon, four-phonon and isotope scattering, and wave-like tunnelling between branches, on forces from r²SCAN+rVV10", "program": "The DFT code, phono3py 4.13 and FourPhonon 1.3, with our own scripts for the force constants", "known_error": "In our test of r²SCAN+rVV10 near 300 K on 14 crystals of layers or chains, and none of molecules, it was typically a factor of 1.4 from the measured value, and mostly too high."}, "notes": ["Se and S are ordered here on sites with like surroundings, over which a real sample may mix them at random. The conductivity is the ordered model's. Scattering by disorder is left out, so the disordered alloy's may be several times lower, above all where it mixes unlike masses.", "The conductivity is a mean over directions, for the perfect lattice as it is at 0 K, whether or not that survives to this temperature.", "The force constants were fitted to the forces in 252 randomly displaced supercells, with Born charges found by perturbation theory with r²SCAN.", "Across weak bonds the value is the least sure: in three layered crystals, other random supercells moved it by 11 to 24%, and the ratio of the best direction to the worst by up to 37%.", "The strongest bonds set the cubic forces' share, which says little of a loosely held atom.", "The carriers' medians are weighted by the heat that each mode carries, and that of the free path needn't be the product of the other two. These medians follow whichever modes still carry the heat, so more scattering can raise them.", "The carriers' speed along a direction is only its part that way, and the figures that name no direction are of the mean.", "Branches are counted from the lowest at each wavevector.", "The phonons' mesh has 5,610 wavevectors, and a listed mode's share of the heat is that of all its equivalent wavevectors together. The modes nearest Γ also stand for the longer waves that the mesh misses, so their shares, and those of the lowest frequencies, depend on the mesh.", "Tunnelling between branches is in the conductivity, and is left out of the shares of the heat and of the medians.", "Wavevectors q are in the reciprocal axes of the conventional cell.", "The remaining notes are on the crystal's structure and ground state.", "The gap in r²SCAN+rVV10 is typically 20 to 30% too narrow, by our tests."], "structure": {"cell": {"a": 7.286, "b": 4.447, "c": 4.825, "beta": 90.69}, "sites": [["Se", "4c", 0.1148, 0, 0.3256], ["S", "2a", 0, 0.3068, 0]], "relaxed_in": "r²SCAN+rVV10", "starting_structure": "a calculated one from the Alexandria database"}, "values": {"conductivity_W_per_m_K": 1.9, "conductivity_by_axis_W_per_m_K": {"a": 0.93, "b": 0.74, "c": 3.9}, "isotopically_pure_conductivity_W_per_m_K": 1.9, "conductivity_in_100_nm_grains_W_per_m_K": 1.5, "conductivity_by_axis_within_one_100_nm_grain_W_per_m_K": {"a": 0.78, "b": 0.62, "c": 3.2}, "frequency_below_which_heat_is_carried_in_100_nm_grains_cm-1": {"50%": 46, "90%": 100}, "percent_of_heat_by_the_lowest_three_branches_in_100_nm_grains": 86, "lattice_thermal_diffusivity_mm2_per_s": 1.3, "isochoric_heat_capacity_MJ_per_m3_K": 1.49, "heat_carriers": {"median_free_path_nm": 11, "median_speed_km_per_s": 1.9, "median_lifetime_ps": 5.2, "percent_of_heat_capacity_that_carries_half_the_heat": 2.8}, "heat_carriers_along_the_best_direction": {"median_speed_km_per_s": 1.9, "median_lifetime_ps": 5.3, "percent_of_heat_capacity_that_carries_half_the_heat": 1.9}, "heat_carriers_along_the_worst_direction": {"median_speed_km_per_s": 1.0, "median_lifetime_ps": 5.1, "percent_of_heat_capacity_that_carries_half_the_heat": 1.3}, "frequency_below_which_heat_is_carried_cm-1": {"50%": 43, "90%": 93}, "percent_of_heat_by_frequency_cm-1": {"0 to 20": 14, "20 to 40": 30, "40 to 60": 30, "60 to 80": 12, "80 to 100": 4, "100 to 120": 2, "120 to 140": 2, "over 140": 5}, "percent_of_heat_by_branch": {"1": 25, "2": 29, "3": 35, "4": 5, "5": 4, "6": 1, "7 to 9": 1}, "modes_that_carry_the_most_heat": [{"branch": 3, "at": "q = (0, 0, 1/15)", "equivalent_wavevectors": 2, "frequency_cm-1": 22, "speed_km_per_s": 4.7, "lifetime_ps": 70, "percent_of_heat": 3.4}, {"branch": 2, "at": "q = (1/11, 0, 0)", "equivalent_wavevectors": 2, "frequency_cm-1": 8, "speed_km_per_s": 2.9, "lifetime_ps": 140, "percent_of_heat": 2.2}, {"branch": 3, "at": "q = (0, 1/17, 1/15)", "equivalent_wavevectors": 4, "frequency_cm-1": 25, "speed_km_per_s": 4.3, "lifetime_ps": 16, "percent_of_heat": 1.1}, {"branch": 1, "at": "q = (1/11, 1/17, 0)", "equivalent_wavevectors": 4, "frequency_cm-1": 7, "speed_km_per_s": 1.9, "lifetime_ps": 76, "percent_of_heat": 0.9}, {"branch": 2, "at": "q = (1/11, 1/17, 0)", "equivalent_wavevectors": 4, "frequency_cm-1": 13, "speed_km_per_s": 3.3, "lifetime_ps": 22, "percent_of_heat": 0.8}, {"branch": 3, "at": "q = (0, 1/17, 2/15)", "equivalent_wavevectors": 4, "frequency_cm-1": 44, "speed_km_per_s": 4.2, "lifetime_ps": 16, "percent_of_heat": 0.8}, {"branch": 3, "at": "q = (1/11, 1/17, −1/15)", "equivalent_wavevectors": 4, "frequency_cm-1": 27, "speed_km_per_s": 4.1, "lifetime_ps": 15, "percent_of_heat": 0.8}, {"branch": 3, "at": "q = (1/11, 0, 1/15)", "equivalent_wavevectors": 2, "frequency_cm-1": 26, "speed_km_per_s": 4.5, "lifetime_ps": 21, "percent_of_heat": 0.7}], "heat_capacity_weighted_anharmonic_linewidth_percent_of_frequency": 2.9, "cubic_forces_at_classical_thermal_displacements_percent_of_harmonic": 19, "four_phonon_percent_of_heat_carrying_phonons_scattering": 12, "tunnelling_percent_of_conductivity": 3}, "ground_state": {"method": "r²SCAN+rVV10", "program": "dft", "energy_above_hull_meV_per_atom": 35, "magnetic_order": "none"}, "notes_on_the_results": {"notes": ["The conductivity would be 17% higher without four-phonon scattering, and 5% lower in the relaxation-time approximation.", "Our own correction for the longest sound waves, which phono3py's mesh samples poorly, gives 6% of the conductivity.", "The grains' walls are taken to scatter every phonon. The conductivity in grains includes 0.05 W/(m K) of tunnelling, which was calculated again with the walls' scattering added to the modes' widths. The values by axis within one grain include tunnelling.", "By the fitted force constants, the lowest optical mode at Γ is 111 cm⁻¹, moving the atoms mostly along b, with 87% of its kinetic energy on Se and 13% on S; and the lowest mode of the waves that double the cell, at the zone-boundary point q = (1, 0, 0), is 41 cm⁻¹, with 73% of its kinetic energy on Se and 27% on S. A mode can be low because its atoms are heavy, so these shares needn't show which atom is held most loosely.", "A separate calculation of its harmonic spectrum, by frozen waves, found no imaginary mode at its own wavevectors.", "The remaining notes are on the crystal's structure and ground state.", "The crystal's relaxation began in space group P1 with 3 atoms in the primitive cell, and ended within 0.03 Å of the higher symmetry of space group C2."]}, "run_times": {"this_property": ["Drawing of randomly displaced supercells: 2 s on 4 vCPUs (AMD EPYC).", "r²SCAN+rVV10 single point, 78 runs: from 6 s (21 atoms, 18 k-points) to 22 s (30 atoms, 36 k-points) on 16 vCPUs (AMD EPYC), summing to 13 min.", "r²SCAN+rVV10 single point, 178 runs: from 9 s (18 atoms, 12 k-points) to 21 s (27 atoms, 9 k-points) on 4 vCPUs (AMD EPYC), summing to 42 min.", "r²SCAN DFPT permittivity and Born charges with their ground state (3 atoms, 210 k-points, 480-point k-mesh for the field's response in a reduced basis, 1,440-point k-mesh for the sum of the electric susceptibility): 84 s on 16 vCPUs (AMD EPYC).", "phono3py and FourPhonon, phonon Boltzmann transport with three-phonon scattering and randomly sampled four-phonon processes, after a fit of force constants to given forces (3 atoms, 5,610 three-phonon q-points): 8.5 min on 16 vCPUs (AMD EPYC).", "Together these used 8.8 vCPU-hours."]}}